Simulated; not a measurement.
{"material": "amorphous Si₀.₉Al₀.₁O₁.₄₂N₀.₃₅ on GaN", "family": "amorphous insulators on GaN and silicon carbide", "design": {"channel": "GaN", "host": "Si", "guest": "Al", "share": 0.1, "nitrogen": 0.2}, "what": "one periodic stack of amorphous Si₀.₉Al₀.₁O₁.₄₂N₀.₃₅ and GaN(0001), with two interfaces", "formula": "Al5Ga120H18N139O76Si44", "method": "Quenched from the melt with the learned potential PET-MAD, and partly relaxed in r²SCAN with the channel's inner planes held. The barriers use this stack's line-up, HSE06 edges for the channel, and dielectric-dependent PBE0 edges for the vibrating glass. The channel is two mirrored halves, whose backs are capped with hydrogen and face each other across a gap.", "check_against_measurements": {"summary": "Barriers for holes were compared with 18 photoemission values from three groups, mostly of simple oxides on GaN. A change of insulator within one group's values was 0.63 eV off, against 1.03 eV for predicting no change, but among the metal oxides alone it was hardly better than predicting no change. Barriers for electrons failed the same check (1.6 eV off, no better than no change), and oxynitrides, the interface's own dipole and the other properties are unchecked.", "properties": {"barrier for holes": {"bar": "missed, with an error in a change of 0.63 eV, where 0.5 was allowed and predicting no change gives 1.03", "least_change_taken_as_resolved": "0.65 eV"}}, "failed": {"barrier for electrons": "an error in a change of 1.63 eV, against a bar of 0.50 and 1.60 for predicting no change"}}, "known_limit": "Against 12 measured cases on GaN and SiC, ten of this method's conduction edges were within about 0.8 eV, as often high as low. MgO's was about 3 eV too low, and that of an oxide of Al and Ti 1.5 eV too high. So a change in the barrier for electrons between insulators was no better than predicting none.", "caveats": ["By our own rule, a cell is partly crystallised if its cations' strongest Bragg peak is over half a perfect crystal's. Glassy ones have 0.15 to 0.4 of it, and some lie between.", "The hybrid's gaps of these glasses can miss those of real films by about 2 eV either way. Silica's is 9.9 eV against a measured 8.9 (Afanas'ev and Stesmans, 2000), and MgO's barriers on GaN are 2.3 eV for holes and 0.1 for electrons, against a measured 1.2 and 2.8 (Supardan and colleagues, 2019)."], "against_photoemission": "This very pair wasn't compared. In the check's SiO₂ on GaN, the barrier for holes is within 0.1 eV of the median of 2 series of measurements (whose values span 1.2 eV). Nitrogen moves the valence edge, and this design may miss by another amount.", "quench_ps": 13.8, "partly_crystallised": false, "strongest_bragg_peak_of_the_cations": 0.306, "barriers_ev": {"electrons": null, "holes": null}, "r2scan_gap_at_one_k_point_ev": 0.033, "largest_force_left_ev_angstrom": 0.064, "structure_from_learned_potential": {"lattice_angstrom": [[9.567, 5.524, 0.0], [-9.567, 5.524, 0.0], [0.0, 0.0, 49.135]], "sites_fractional": [["Ga", 0.9986, 0.5006, 0.5688], ["Ga", 0.1632, 0.8328, 0.5696], ["Ga", 0.9922, 0.004, 0.573], ["Ga", 0.1678, 0.3405, 0.5705], ["Ga", 0.3328, 0.6761, 0.5715], ["Ga", 0.3313, 0.1685, 0.5661], ["Ga", 0.5039, 0.5036, 0.5644], ["Ga", 0.6644, 0.841, 0.5757], ["Ga", 0.5067, 0.012, 0.5718], ["Ga", 0.6748, 0.3433, 0.5712], ["Ga", 0.853, 0.6955, 0.5713], ["Ga", 0.8512, 0.167, 0.57], ["N", 0.168, 0.6675, 0.5567], ["N", 0.335, 0.0007, 0.5579], ["N", 0.1658, 0.171, 0.5578], ["N", 0.3393, 0.5106, 0.5586], ["N", 0.501, 0.84, 0.5601], ["N", 0.5038, 0.3369, 0.5566], ["N", 0.6715, 0.6754, 0.5616], ["N", 0.8233, 0.991, 0.5573], ["N", 0.6802, 0.1759, 0.5593], ["N", 0.8358, 0.5146, 0.5592], ["N", 0.0102, 0.849, 0.555], ["N", 0.0023, 0.3382, 0.5562], ["Ga", 0.167, 0.667, 0.5176], ["Ga", 0.3332, 0.9984, 0.5178], ["Ga", 0.1644, 0.1659, 0.518], ["Ga", 0.3319, 0.5012, 0.5176], ["Ga", 0.5009, 0.8345, 0.5191], ["Ga", 0.501, 0.3328, 0.5166], ["Ga", 0.6699, 0.6708, 0.5183], ["Ga", 0.8322, 0.9983, 0.5182], ["Ga", 0.669, 0.1676, 0.5187], ["Ga", 0.8337, 0.5022, 0.5185], ["Ga", 0.0016, 0.8356, 0.5169], ["Ga", 0.9996, 0.3334, 0.5172], ["N", 0.0, 0.5, 0.5051], ["N", 0.1667, 0.8333, 0.5051], ["N", 0.0, 0.0, 0.5051], ["N", 0.1667, 0.3333, 0.5051], ["N", 0.3333, 0.6667, 0.5051], ["N", 0.3333, 0.1667, 0.5051], ["N", 0.5, 0.5, 0.5051], ["N", 0.6667, 0.8333, 0.5051], ["N", 0.5, 0.0, 0.5051], ["N", 0.6667, 0.3333, 0.5051], ["N", 0.8333, 0.6667, 0.5051], ["N", 0.8333, 0.1667, 0.5051], ["Ga", 0.0, 0.5, 0.4653], ["Ga", 0.1667, 0.8333, 0.4653], ["Ga", 0.0, 0.0, 0.4653], ["Ga", 0.1667, 0.3333, 0.4653], ["Ga", 0.3333, 0.6667, 0.4653], ["Ga", 0.3333, 0.1667, 0.4653], ["Ga", 0.5, 0.5, 0.4653], ["Ga", 0.6667, 0.8333, 0.4653], ["Ga", 0.5, 0.0, 0.4653], ["Ga", 0.6667, 0.3333, 0.4653], ["Ga", 0.8333, 0.6667, 0.4653], ["Ga", 0.8333, 0.1667, 0.4653], ["N", 0.1667, 0.6667, 0.4523], ["N", 0.3333, 1.0, 0.4523], ["N", 0.1667, 0.1667, 0.4523], ["N", 0.3333, 0.5, 0.4523], ["N", 0.5, 0.8333, 0.4523], ["N", 0.5, 0.3333, 0.4523], ["N", 0.6667, 0.6667, 0.4523], ["N", 0.8333, 1.0, 0.4523], ["N", 0.6667, 0.1667, 0.4523], ["N", 0.8333, 0.5, 0.4523], ["N", 0.0, 0.8333, 0.4523], ["N", 1.0, 0.3333, 0.4523], ["Ga", 0.1667, 0.6667, 0.4125], ["Ga", 0.3333, 1.0, 0.4125], ["Ga", 0.1667, 0.1667, 0.4125], ["Ga", 0.3333, 0.5, 0.4125], ["Ga", 0.5, 0.8333, 0.4125], ["Ga", 0.5, 0.3333, 0.4125], ["Ga", 0.6667, 0.6667, 0.4125], ["Ga", 0.8333, 1.0, 0.4125], ["Ga", 0.6667, 0.1667, 0.4125], ["Ga", 0.8333, 0.5, 0.4125], ["Ga", 0.0, 0.8333, 0.4125], ["Ga", 1.0, 0.3333, 0.4125], ["N", 0.0, 0.5, 0.3994], ["N", 0.1667, 0.8333, 0.3994], ["N", 0.0, 0.0, 0.3994], ["N", 0.1667, 0.3333, 0.3994], ["N", 0.3333, 0.6667, 0.3994], ["N", 0.3333, 0.1667, 0.3994], ["N", 0.5, 0.5, 0.3994], ["N", 0.6667, 0.8333, 0.3994], ["N", 0.5, 0.0, 0.3994], ["N", 0.6667, 0.3333, 0.3994], ["N", 0.8333, 0.6667, 0.3994], ["N", 0.8333, 0.1667, 0.3994], ["Ga", 0.0, 0.5, 0.3596], ["Ga", 0.1667, 0.8333, 0.3596], ["Ga", 0.0, 0.0, 0.3596], ["Ga", 0.1667, 0.3333, 0.3596], ["Ga", 0.3333, 0.6667, 0.3596], ["Ga", 0.3333, 0.1667, 0.3596], ["Ga", 0.5, 0.5, 0.3596], ["Ga", 0.6667, 0.8333, 0.3596], ["Ga", 0.5, 0.0, 0.3596], ["Ga", 0.6667, 0.3333, 0.3596], ["Ga", 0.8333, 0.6667, 0.3596], ["Ga", 0.8333, 0.1667, 0.3596], ["N", 0.1667, 0.6667, 0.3466], ["N", 0.3333, 1.0, 0.3466], ["N", 0.1667, 0.1667, 0.3466], ["N", 0.3333, 0.5, 0.3466], ["N", 0.5, 0.8333, 0.3466], ["N", 0.5, 0.3333, 0.3466], ["N", 0.6667, 0.6667, 0.3466], ["N", 0.8333, 1.0, 0.3466], ["N", 0.6667, 0.1667, 0.3466], ["N", 0.8333, 0.5, 0.3466], ["N", 0.0, 0.8333, 0.3466], ["N", 1.0, 0.3333, 0.3466], ["H", 0.3333, 1.0, 0.3258], ["H", 0.1667, 0.1667, 0.3258], ["H", 0.3333, 0.5, 0.3258], ["H", 0.5, 0.8333, 0.3258], ["H", 0.6667, 0.6667, 0.3258], ["H", 0.6667, 0.1667, 0.3258], ["H", 0.8333, 0.5, 0.3258], ["H", 0.0, 0.8333, 0.3258], ["H", 1.0, 0.3333, 0.3258], ["Ga", 0.012, 0.5049, 0.9952], ["Ga", 0.1675, 0.8368, 0.0006], ["Ga", 0.9978, 0.0003, 0.0003], ["Ga", 0.1631, 0.348, 0.9969], ["Ga", 0.3139, 0.6493, 0.9997], ["Ga", 0.3293, 0.1646, 0.0046], ["Ga", 0.501, 0.5004, 0.0042], ["Ga", 0.659, 0.822, 0.9997], ["Ga", 0.4951, 0.9924, 0.0019], ["Ga", 0.6666, 0.3298, 0.0087], ["Ga", 0.8511, 0.6611, 0.0006], ["Ga", 0.8211, 0.1554, 0.9999], ["N", 0.1631, 0.6699, 0.0138], ["N", 0.3342, 0.0009, 0.014], ["N", 0.1648, 0.1738, 0.0118], ["N", 0.3344, 0.4982, 0.0143], ["N", 0.49, 0.8232, 0.0118], ["N", 0.4992, 0.3318, 0.0139], ["N", 0.6771, 0.6623, 0.0118], ["N", 0.8253, 0.9909, 0.0122], ["N", 0.6581, 0.1593, 0.0142], ["N", 0.8363, 0.4913, 0.0136], ["N", 0.0011, 0.8359, 0.0132], ["N", 0.9872, 0.3243, 0.0114], ["Ga", 0.1659, 0.6666, 0.0531], ["Ga", 0.333, 0.9987, 0.054], ["Ga", 0.1648, 0.1685, 0.0527], ["Ga", 0.3318, 0.4995, 0.0538], ["Ga", 0.4981, 0.8309, 0.0527], ["Ga", 0.499, 0.3334, 0.055], ["Ga", 0.6695, 0.6674, 0.053], ["Ga", 0.8325, 0.9989, 0.0527], ["Ga", 0.6664, 0.1641, 0.0545], ["Ga", 0.8369, 0.5014, 0.0538], ["Ga", 0.0006, 0.8342, 0.0532], ["Ga", 0.9984, 0.3328, 0.0518], ["N", 0.0, 0.5, 0.0659], ["N", 0.1667, 0.8333, 0.0659], ["N", 0.0, 0.0, 0.0659], ["N", 0.1667, 0.3333, 0.0659], ["N", 0.3333, 0.6667, 0.0659], ["N", 0.3333, 0.1667, 0.0659], ["N", 0.5, 0.5, 0.0659], ["N", 0.6667, 0.8333, 0.0659], ["N", 0.5, 0.0, 0.0659], ["N", 0.6667, 0.3333, 0.0659], ["N", 0.8333, 0.6667, 0.0659], ["N", 0.8333, 0.1667, 0.0659], ["Ga", 0.0, 0.5, 0.1057], ["Ga", 0.1667, 0.8333, 0.1057], ["Ga", 0.0, 0.0, 0.1057], ["Ga", 0.1667, 0.3333, 0.1057], ["Ga", 0.3333, 0.6667, 0.1057], ["Ga", 0.3333, 0.1667, 0.1057], ["Ga", 0.5, 0.5, 0.1057], ["Ga", 0.6667, 0.8333, 0.1057], ["Ga", 0.5, 0.0, 0.1057], ["Ga", 0.6667, 0.3333, 0.1057], ["Ga", 0.8333, 0.6667, 0.1057], ["Ga", 0.8333, 0.1667, 0.1057], ["N", 0.1667, 0.6667, 0.1187], ["N", 0.3333, 1.0, 0.1187], ["N", 0.1667, 0.1667, 0.1187], ["N", 0.3333, 0.5, 0.1187], ["N", 0.5, 0.8333, 0.1187], ["N", 0.5, 0.3333, 0.1187], ["N", 0.6667, 0.6667, 0.1187], ["N", 0.8333, 1.0, 0.1187], ["N", 0.6667, 0.1667, 0.1187], ["N", 0.8333, 0.5, 0.1187], ["N", 0.0, 0.8333, 0.1187], ["N", 1.0, 0.3333, 0.1187], ["Ga", 0.1667, 0.6667, 0.1586], ["Ga", 0.3333, 1.0, 0.1586], ["Ga", 0.1667, 0.1667, 0.1586], ["Ga", 0.3333, 0.5, 0.1586], ["Ga", 0.5, 0.8333, 0.1586], ["Ga", 0.5, 0.3333, 0.1586], ["Ga", 0.6667, 0.6667, 0.1586], ["Ga", 0.8333, 1.0, 0.1586], ["Ga", 0.6667, 0.1667, 0.1586], ["Ga", 0.8333, 0.5, 0.1586], ["Ga", 0.0, 0.8333, 0.1586], ["Ga", 1.0, 0.3333, 0.1586], ["N", 0.0, 0.5, 0.1716], ["N", 0.1667, 0.8333, 0.1716], ["N", 0.0, 0.0, 0.1716], ["N", 0.1667, 0.3333, 0.1716], ["N", 0.3333, 0.6667, 0.1716], ["N", 0.3333, 0.1667, 0.1716], ["N", 0.5, 0.5, 0.1716], ["N", 0.6667, 0.8333, 0.1716], ["N", 0.5, 0.0, 0.1716], ["N", 0.6667, 0.3333, 0.1716], ["N", 0.8333, 0.6667, 0.1716], ["N", 0.8333, 0.1667, 0.1716], ["Ga", 0.0, 0.5, 0.2114], ["Ga", 0.1667, 0.8333, 0.2114], ["Ga", 0.0, 0.0, 0.2114], ["Ga", 0.1667, 0.3333, 0.2114], ["Ga", 0.3333, 0.6667, 0.2114], ["Ga", 0.3333, 0.1667, 0.2114], ["Ga", 0.5, 0.5, 0.2114], ["Ga", 0.6667, 0.8333, 0.2114], ["Ga", 0.5, 0.0, 0.2114], ["Ga", 0.6667, 0.3333, 0.2114], ["Ga", 0.8333, 0.6667, 0.2114], ["Ga", 0.8333, 0.1667, 0.2114], ["N", 0.1667, 0.6667, 0.2245], ["N", 0.3333, 1.0, 0.2245], ["N", 0.1667, 0.1667, 0.2245], ["N", 0.3333, 0.5, 0.2245], ["N", 0.5, 0.8333, 0.2245], ["N", 0.5, 0.3333, 0.2245], ["N", 0.6667, 0.6667, 0.2245], ["N", 0.8333, 1.0, 0.2245], ["N", 0.6667, 0.1667, 0.2245], ["N", 0.8333, 0.5, 0.2245], ["N", 0.0, 0.8333, 0.2245], ["N", 1.0, 0.3333, 0.2245], ["H", 0.3333, 1.0, 0.2452], ["H", 0.1667, 0.1667, 0.2452], ["H", 0.3333, 0.5, 0.2452], ["H", 0.5, 0.8333, 0.2452], ["H", 0.6667, 0.6667, 0.2452], ["H", 0.6667, 0.1667, 0.2452], ["H", 0.8333, 0.5, 0.2452], ["H", 0.0, 0.8333, 0.2452], ["H", 1.0, 0.3333, 0.2452], ["O", 0.9627, 0.1119, 0.7409], ["Al", 0.6058, 0.4614, 0.8257], ["Si", 0.979, 0.7609, 0.8892], ["O", 0.3746, 0.1719, 0.9634], ["Si", 0.0816, 0.0625, 0.6641], ["Si", 0.7281, 0.3245, 0.9095], ["Si", 0.6996, 0.5437, 0.7669], ["O", 0.3811, 0.0055, 0.7516], ["N", 0.5401, 0.4699, 0.875], ["N", 0.1671, 0.2122, 0.6435], ["N", 0.1662, 0.4973, 0.9714], ["N", 0.1907, 0.8712, 0.9622], ["Si", 0.5961, 0.9775, 0.6982], ["O", 0.7994, 0.4856, 0.7573], ["O", 0.9311, 0.2304, 0.6404], ["O", 0.6781, 0.7258, 0.6542], ["Si", 0.3385, 0.9178, 0.7225], ["O", 0.8881, 0.2998, 0.7416], ["Si", 0.2264, 0.0498, 0.8959], ["O", 0.9941, 0.7491, 0.8293], ["O", 0.9607, 0.6201, 0.8748], ["Si", 0.7247, 0.7503, 0.8588], ["Si", 0.3735, 0.3114, 0.9497], ["Si", 0.3276, 0.7613, 0.6438], ["N", 0.7733, 0.4501, 0.8334], ["O", 0.8784, 0.352, 0.9194], ["Si", 0.021, 0.8408, 0.6246], ["Si", 0.1156, 0.6381, 0.618], ["Si", 0.0565, 0.0774, 0.8124], ["Si", 0.2278, 0.6887, 0.7815], ["O", 0.5428, 0.9376, 0.8168], ["N", 0.1481, 0.9806, 0.6425], ["O", 0.2687, 0.3699, 0.8668], ["O", 0.3267, 0.0256, 0.9174], ["O", 0.8498, 0.7778, 0.8797], ["O", 0.1568, 0.0151, 0.8223], ["Si", 0.6114, 0.8173, 0.6443], ["O", 0.5955, 0.4715, 0.7911], ["O", 0.9572, 0.6262, 0.9698], ["O", 0.0991, 0.5579, 0.7673], ["O", 0.1465, 0.648, 0.9312], ["O", 0.5542, 0.9931, 0.8701], ["Si", 0.0417, 0.0751, 0.7639], ["Si", 0.958, 0.2689, 0.91], ["O", 0.5708, 0.0989, 0.6849], ["O", 0.6659, 0.953, 0.6682], ["N", 0.1848, 0.8243, 0.7881], ["N", 0.4299, 0.1814, 0.6497], ["O", 0.5959, 0.5264, 0.7399], ["Si", 0.2429, 0.6818, 0.8384], ["O", 0.2702, 0.6135, 0.8659], ["N", 0.0923, 0.7671, 0.6053], ["Si", 0.5834, 0.4802, 0.9076], ["Si", 0.5097, 0.6268, 0.9457], ["Al", 0.6557, 0.6533, 0.7107], ["O", 0.3852, 0.752, 0.7619], ["O", 0.4654, 0.4698, 0.9644], ["O", 0.5075, 0.058, 0.608], ["O", 0.7361, 0.0954, 0.9662], ["O", 0.7073, 0.0428, 0.7224], ["Si", 0.8355, 0.7916, 0.6669], ["Si", 0.244, 0.1177, 0.7179], ["O", 0.4398, 0.3436, 0.9201], ["Si", 0.782, 0.8142, 0.794], ["O", 0.0072, 0.0012, 0.9631], ["Si", 0.4807, 0.9896, 0.8406], ["N", 0.1312, 0.4123, 0.9092], ["O", 0.9751, 0.1418, 0.5971], ["N", 0.1523, 0.0281, 0.7475], ["O", 0.0744, 0.5805, 0.8317], ["Al", 0.9328, 0.4535, 0.7561], ["O", 0.6385, 0.9729, 0.9183], ["O", 0.6769, 0.8544, 0.8724], ["O", 0.1385, 0.1106, 0.6946], ["O", 0.6344, 0.795, 0.7844], ["O", 0.9825, 0.75, 0.9221], ["O", 0.5095, 0.5131, 0.6945], ["O", 0.918, 0.8606, 0.6023], ["Si", 0.708, 0.2803, 0.8447], ["O", 0.2117, 0.2671, 0.9543], ["O", 0.6425, 0.8656, 0.6131], ["O", 0.1624, 0.6536, 0.6502], ["O", 0.9949, 0.1253, 0.8375], ["N", 0.4354, 0.8466, 0.7108], ["O", 0.0051, 0.491, 0.6061], ["O", 0.7123, 0.4587, 0.9162], ["Si", 0.3864, 0.3271, 0.8617], ["O", 0.6373, 0.3385, 0.608], ["Si", 0.6281, 0.066, 0.9426], ["O", 0.3412, 0.2846, 0.7261], ["O", 0.3255, 0.1719, 0.8754], ["O", 0.0415, 0.3658, 0.8595], ["Si", 0.1578, 0.8677, 0.8214], ["O", 0.1804, 0.3867, 0.6065], ["O", 0.8078, 0.2166, 0.835], ["O", 0.1307, 0.0932, 0.9142], ["N", 0.2921, 0.8642, 0.8408], ["O", 0.6029, 0.7655, 0.7243], ["O", 0.8031, 0.707, 0.7741], ["O", 0.9619, 0.1758, 0.9352], ["Al", 0.8565, 0.1028, 0.6653], ["Si", 0.333, 0.0078, 0.9495], ["Si", 0.5086, 0.1957, 0.6185], ["O", 0.3691, 0.9127, 0.6551], ["O", 0.4465, 0.7257, 0.6514], ["Si", 0.2102, 0.9182, 0.7593], ["O", 0.433, 0.3268, 0.8314], ["O", 0.135, 0.1937, 0.7878], ["O", 0.6096, 0.6218, 0.9225], ["O", 0.3663, 0.6036, 0.9327], ["Si", 0.0677, 0.7228, 0.9456], ["N", 0.3123, 0.6671, 0.8085], ["O", 0.587, 0.7547, 0.9654], ["Si", 0.2732, 0.1478, 0.6341], ["O", 0.182, 0.8033, 0.7339], ["O", 0.5486, 0.1604, 0.8354], ["N", 0.8569, 0.1401, 0.8847], ["O", 0.2941, 0.7102, 0.6095], ["O", 0.1227, 0.9043, 0.8811], ["O", 0.9192, 0.7357, 0.6481], ["N", 0.9089, 0.9685, 0.6634], ["Si", 0.433, 0.4513, 0.7229], ["Si", 0.1951, 0.5325, 0.9366], ["Si", 0.8719, 0.1687, 0.7251], ["Si", 0.9255, 0.2062, 0.8528], ["Si", 0.4449, 0.7207, 0.7323], ["O", 0.7714, 0.7929, 0.8272], ["O", 0.8191, 0.733, 0.6972], ["O", 0.7019, 0.2851, 0.878], ["Si", 0.4182, 0.0589, 0.6723], ["O", 0.3561, 0.1893, 0.6044], ["O", 0.9165, 0.2025, 0.694], ["N", 0.6082, 0.5771, 0.8543], ["Si", 0.0704, 0.1235, 0.9416], ["N", 0.323, 0.0342, 0.7013], ["O", 0.4714, 0.9942, 0.9595], ["O", 0.3603, 0.5461, 0.7319], ["Al", 0.4903, 0.7943, 0.7966], ["Si", 0.1888, 0.4503, 0.8758], ["Si", 0.9375, 0.5894, 0.8417], ["O", 0.6208, 0.197, 0.9293], ["Si", 0.0636, 0.2513, 0.6231], ["Si", 0.683, 0.9905, 0.8859], ["N", 0.934, 0.9659, 0.7892]]}, "structure_after_r2scan": {"lattice_angstrom": [[9.567, 5.524, 0.0], [-9.567, 5.524, 0.0], [0.0, 0.0, 49.135]], "sites_fractional": [["Ga", 0.0012, 0.5014, 0.5692], ["Ga", 0.1623, 0.8332, 0.5703], ["Ga", 0.9957, 0.0085, 0.5742], ["Ga", 0.1669, 0.3408, 0.5715], ["Ga", 0.3339, 0.6752, 0.5716], ["Ga", 0.3326, 0.1692, 0.567], ["Ga", 0.501, 0.5014, 0.5695], ["Ga", 0.6666, 0.8412, 0.5756], ["Ga", 0.5062, 0.0103, 0.5719], ["Ga", 0.6721, 0.3393, 0.5709], ["Ga", 0.8444, 0.6815, 0.5671], ["Ga", 0.8513, 0.1692, 0.5705], ["N", 0.1688, 0.6694, 0.557], ["N", 0.3343, 0.0005, 0.558], ["N", 0.1671, 0.1715, 0.5583], ["N", 0.3383, 0.5099, 0.5586], ["N", 0.5023, 0.8399, 0.56], ["N", 0.5036, 0.3368, 0.5569], ["N", 0.6696, 0.674, 0.5609], ["N", 0.8266, 0.9933, 0.5578], ["N", 0.6794, 0.174, 0.5591], ["N", 0.8352, 0.5078, 0.5584], ["N", 0.0054, 0.8443, 0.5559], ["N", 0.0033, 0.3399, 0.5562], ["Ga", 0.1673, 0.6672, 0.5179], ["Ga", 0.3333, 0.9988, 0.5181], ["Ga", 0.1648, 0.1664, 0.5185], ["Ga", 0.3328, 0.5011, 0.5183], ["Ga", 0.5009, 0.8344, 0.5193], ["Ga", 0.5008, 0.3338, 0.5173], ["Ga", 0.6669, 0.669, 0.5185], ["Ga", 0.8325, 0.9983, 0.5186], ["Ga", 0.669, 0.1673, 0.5188], ["Ga", 0.8336, 0.5004, 0.5179], ["Ga", 0.002, 0.8362, 0.5173], ["Ga", 0.0002, 0.3336, 0.5174], ["N", 0.0, 0.5, 0.5051], ["N", 0.1667, 0.8333, 0.5051], ["N", 0.0, 0.0, 0.5051], ["N", 0.1667, 0.3333, 0.5051], ["N", 0.3333, 0.6667, 0.5051], ["N", 0.3333, 0.1667, 0.5051], ["N", 0.5, 0.5, 0.5051], ["N", 0.6667, 0.8333, 0.5051], ["N", 0.5, 0.0, 0.5051], ["N", 0.6667, 0.3333, 0.5051], ["N", 0.8333, 0.6667, 0.5051], ["N", 0.8333, 0.1667, 0.5051], ["Ga", 0.0, 0.5, 0.4653], ["Ga", 0.1667, 0.8333, 0.4653], ["Ga", 0.0, 0.0, 0.4653], ["Ga", 0.1667, 0.3333, 0.4653], ["Ga", 0.3333, 0.6667, 0.4653], ["Ga", 0.3333, 0.1667, 0.4653], ["Ga", 0.5, 0.5, 0.4653], ["Ga", 0.6667, 0.8333, 0.4653], ["Ga", 0.5, 0.0, 0.4653], ["Ga", 0.6667, 0.3333, 0.4653], ["Ga", 0.8333, 0.6667, 0.4653], ["Ga", 0.8333, 0.1667, 0.4653], ["N", 0.1667, 0.6667, 0.4523], ["N", 0.3333, 1.0, 0.4523], ["N", 0.1667, 0.1667, 0.4523], ["N", 0.3333, 0.5, 0.4523], ["N", 0.5, 0.8333, 0.4523], ["N", 0.5, 0.3333, 0.4523], ["N", 0.6667, 0.6667, 0.4523], ["N", 0.8333, 1.0, 0.4523], ["N", 0.6667, 0.1667, 0.4523], ["N", 0.8333, 0.5, 0.4523], ["N", 0.0, 0.8333, 0.4523], ["N", 1.0, 0.3333, 0.4523], ["Ga", 0.1667, 0.6667, 0.4125], ["Ga", 0.3333, 1.0, 0.4125], ["Ga", 0.1667, 0.1667, 0.4125], ["Ga", 0.3333, 0.5, 0.4125], ["Ga", 0.5, 0.8333, 0.4125], ["Ga", 0.5, 0.3333, 0.4125], ["Ga", 0.6667, 0.6667, 0.4125], ["Ga", 0.8333, 1.0, 0.4125], ["Ga", 0.6667, 0.1667, 0.4125], ["Ga", 0.8333, 0.5, 0.4125], ["Ga", 0.0, 0.8333, 0.4125], ["Ga", 1.0, 0.3333, 0.4125], ["N", 0.0, 0.5, 0.3994], ["N", 0.1667, 0.8333, 0.3994], ["N", 0.0, 0.0, 0.3994], ["N", 0.1667, 0.3333, 0.3994], ["N", 0.3333, 0.6667, 0.3994], ["N", 0.3333, 0.1667, 0.3994], ["N", 0.5, 0.5, 0.3994], ["N", 0.6667, 0.8333, 0.3994], ["N", 0.5, 0.0, 0.3994], ["N", 0.6667, 0.3333, 0.3994], ["N", 0.8333, 0.6667, 0.3994], ["N", 0.8333, 0.1667, 0.3994], ["Ga", 0.0, 0.5, 0.3596], ["Ga", 0.1667, 0.8333, 0.3596], ["Ga", 0.0, 0.0, 0.3596], ["Ga", 0.1667, 0.3333, 0.3596], ["Ga", 0.3333, 0.6667, 0.3596], ["Ga", 0.3333, 0.1667, 0.3596], ["Ga", 0.5, 0.5, 0.3596], ["Ga", 0.6667, 0.8333, 0.3596], ["Ga", 0.5, 0.0, 0.3596], ["Ga", 0.6667, 0.3333, 0.3596], ["Ga", 0.8333, 0.6667, 0.3596], ["Ga", 0.8333, 0.1667, 0.3596], ["N", 0.1667, 0.6667, 0.3466], ["N", 0.3333, 1.0, 0.3466], ["N", 0.1667, 0.1667, 0.3466], ["N", 0.3333, 0.5, 0.3466], ["N", 0.5, 0.8333, 0.3466], ["N", 0.5, 0.3333, 0.3466], ["N", 0.6667, 0.6667, 0.3466], ["N", 0.8333, 1.0, 0.3466], ["N", 0.6667, 0.1667, 0.3466], ["N", 0.8333, 0.5, 0.3466], ["N", 0.0, 0.8333, 0.3466], ["N", 1.0, 0.3333, 0.3466], ["H", 0.3333, 1.0, 0.3258], ["H", 0.1667, 0.1667, 0.3258], ["H", 0.3333, 0.5, 0.3258], ["H", 0.5, 0.8333, 0.3258], ["H", 0.6667, 0.6667, 0.3258], ["H", 0.6667, 0.1667, 0.3258], ["H", 0.8333, 0.5, 0.3258], ["H", 0.0, 0.8333, 0.3258], ["H", 1.0, 0.3333, 0.3258], ["Ga", 0.0097, 0.5037, 0.9954], ["Ga", 0.1674, 0.834, 0.0003], ["Ga", 0.998, 0.9983, 0.0002], ["Ga", 0.1641, 0.3478, 0.997], ["Ga", 0.315, 0.6478, 0.9992], ["Ga", 0.3318, 0.1645, 0.0046], ["Ga", 0.5015, 0.4966, 0.0042], ["Ga", 0.6581, 0.8207, 0.9995], ["Ga", 0.4986, 0.9951, 0.0019], ["Ga", 0.6702, 0.3324, 0.9974], ["Ga", 0.8499, 0.6569, 0.0004], ["Ga", 0.8195, 0.1553, 0.9997], ["N", 0.1648, 0.6681, 0.0137], ["N", 0.3341, 0.999, 0.0139], ["N", 0.1651, 0.172, 0.0118], ["N", 0.3356, 0.4975, 0.0144], ["N", 0.4903, 0.8232, 0.0118], ["N", 0.4998, 0.3299, 0.0139], ["N", 0.6761, 0.6614, 0.0119], ["N", 0.8257, 0.9899, 0.012], ["N", 0.6595, 0.1612, 0.0139], ["N", 0.8373, 0.4903, 0.0139], ["N", 0.0011, 0.8338, 0.0131], ["N", 0.9884, 0.3226, 0.0115], ["Ga", 0.1655, 0.666, 0.0528], ["Ga", 0.3333, 0.9989, 0.0537], ["Ga", 0.1655, 0.1687, 0.0523], ["Ga", 0.3324, 0.4995, 0.0535], ["Ga", 0.4979, 0.8313, 0.0524], ["Ga", 0.5017, 0.3331, 0.0536], ["Ga", 0.6696, 0.6669, 0.0526], ["Ga", 0.8322, 0.9991, 0.0523], ["Ga", 0.6663, 0.1672, 0.0531], ["Ga", 0.8341, 0.4981, 0.0527], ["Ga", 0.9999, 0.8331, 0.0528], ["Ga", 0.9978, 0.3325, 0.0516], ["N", 0.0, 0.5, 0.0659], ["N", 0.1667, 0.8333, 0.0659], ["N", 0.0, 0.0, 0.0659], ["N", 0.1667, 0.3333, 0.0659], ["N", 0.3333, 0.6667, 0.0659], ["N", 0.3333, 0.1667, 0.0659], ["N", 0.5, 0.5, 0.0659], ["N", 0.6667, 0.8333, 0.0659], ["N", 0.5, 0.0, 0.0659], ["N", 0.6667, 0.3333, 0.0659], ["N", 0.8333, 0.6667, 0.0659], ["N", 0.8333, 0.1667, 0.0659], ["Ga", 0.0, 0.5, 0.1057], ["Ga", 0.1667, 0.8333, 0.1057], ["Ga", 0.0, 0.0, 0.1057], ["Ga", 0.1667, 0.3333, 0.1057], ["Ga", 0.3333, 0.6667, 0.1057], ["Ga", 0.3333, 0.1667, 0.1057], ["Ga", 0.5, 0.5, 0.1057], ["Ga", 0.6667, 0.8333, 0.1057], ["Ga", 0.5, 0.0, 0.1057], ["Ga", 0.6667, 0.3333, 0.1057], ["Ga", 0.8333, 0.6667, 0.1057], ["Ga", 0.8333, 0.1667, 0.1057], ["N", 0.1667, 0.6667, 0.1187], ["N", 0.3333, 1.0, 0.1187], ["N", 0.1667, 0.1667, 0.1187], ["N", 0.3333, 0.5, 0.1187], ["N", 0.5, 0.8333, 0.1187], ["N", 0.5, 0.3333, 0.1187], ["N", 0.6667, 0.6667, 0.1187], ["N", 0.8333, 1.0, 0.1187], ["N", 0.6667, 0.1667, 0.1187], ["N", 0.8333, 0.5, 0.1187], ["N", 0.0, 0.8333, 0.1187], ["N", 1.0, 0.3333, 0.1187], ["Ga", 0.1667, 0.6667, 0.1586], ["Ga", 0.3333, 1.0, 0.1586], ["Ga", 0.1667, 0.1667, 0.1586], ["Ga", 0.3333, 0.5, 0.1586], ["Ga", 0.5, 0.8333, 0.1586], ["Ga", 0.5, 0.3333, 0.1586], ["Ga", 0.6667, 0.6667, 0.1586], ["Ga", 0.8333, 1.0, 0.1586], ["Ga", 0.6667, 0.1667, 0.1586], ["Ga", 0.8333, 0.5, 0.1586], ["Ga", 0.0, 0.8333, 0.1586], ["Ga", 1.0, 0.3333, 0.1586], ["N", 0.0, 0.5, 0.1716], ["N", 0.1667, 0.8333, 0.1716], ["N", 0.0, 0.0, 0.1716], ["N", 0.1667, 0.3333, 0.1716], ["N", 0.3333, 0.6667, 0.1716], ["N", 0.3333, 0.1667, 0.1716], ["N", 0.5, 0.5, 0.1716], ["N", 0.6667, 0.8333, 0.1716], ["N", 0.5, 0.0, 0.1716], ["N", 0.6667, 0.3333, 0.1716], ["N", 0.8333, 0.6667, 0.1716], ["N", 0.8333, 0.1667, 0.1716], ["Ga", 0.0, 0.5, 0.2114], ["Ga", 0.1667, 0.8333, 0.2114], ["Ga", 0.0, 0.0, 0.2114], ["Ga", 0.1667, 0.3333, 0.2114], ["Ga", 0.3333, 0.6667, 0.2114], ["Ga", 0.3333, 0.1667, 0.2114], ["Ga", 0.5, 0.5, 0.2114], ["Ga", 0.6667, 0.8333, 0.2114], ["Ga", 0.5, 0.0, 0.2114], ["Ga", 0.6667, 0.3333, 0.2114], ["Ga", 0.8333, 0.6667, 0.2114], ["Ga", 0.8333, 0.1667, 0.2114], ["N", 0.1667, 0.6667, 0.2245], ["N", 0.3333, 1.0, 0.2245], ["N", 0.1667, 0.1667, 0.2245], ["N", 0.3333, 0.5, 0.2245], ["N", 0.5, 0.8333, 0.2245], ["N", 0.5, 0.3333, 0.2245], ["N", 0.6667, 0.6667, 0.2245], ["N", 0.8333, 1.0, 0.2245], ["N", 0.6667, 0.1667, 0.2245], ["N", 0.8333, 0.5, 0.2245], ["N", 0.0, 0.8333, 0.2245], ["N", 1.0, 0.3333, 0.2245], ["H", 0.3333, 1.0, 0.2452], ["H", 0.1667, 0.1667, 0.2452], ["H", 0.3333, 0.5, 0.2452], ["H", 0.5, 0.8333, 0.2452], ["H", 0.6667, 0.6667, 0.2452], ["H", 0.6667, 0.1667, 0.2452], ["H", 0.8333, 0.5, 0.2452], ["H", 0.0, 0.8333, 0.2452], ["H", 1.0, 0.3333, 0.2452], ["O", 0.9681, 0.1029, 0.7405], ["Al", 0.6122, 0.4564, 0.8261], ["Si", 0.9831, 0.757, 0.8886], ["O", 0.3706, 0.1635, 0.9632], ["Si", 0.0923, 0.0665, 0.666], ["Si", 0.7305, 0.3177, 0.9086], ["Si", 0.7066, 0.538, 0.7675], ["O", 0.3855, 0.9972, 0.7514], ["N", 0.541, 0.4666, 0.8756], ["N", 0.1711, 0.2098, 0.6433], ["N", 0.168, 0.494, 0.9713], ["N", 0.1944, 0.8658, 0.9621], ["Si", 0.6009, 0.972, 0.6988], ["O", 0.8053, 0.4786, 0.7579], ["O", 0.9389, 0.2315, 0.6424], ["O", 0.6881, 0.7287, 0.6552], ["Si", 0.3424, 0.9106, 0.7222], ["O", 0.8888, 0.2862, 0.7452], ["Si", 0.2316, 0.0435, 0.8956], ["O", 0.999, 0.7425, 0.829], ["O", 0.9628, 0.6151, 0.8745], ["Si", 0.728, 0.745, 0.8587], ["Si", 0.3742, 0.3055, 0.9496], ["Si", 0.3364, 0.7609, 0.6439], ["N", 0.7797, 0.4429, 0.8327], ["O", 0.8787, 0.3412, 0.9191], ["Si", 0.0389, 0.8559, 0.6264], ["Si", 0.1223, 0.6441, 0.6186], ["Si", 0.0621, 0.0711, 0.8121], ["Si", 0.2345, 0.6814, 0.7816], ["O", 0.5482, 0.9294, 0.817], ["N", 0.1651, 0.9843, 0.6466], ["O", 0.2681, 0.3591, 0.8667], ["O", 0.3304, 0.0174, 0.9171], ["O", 0.8556, 0.7774, 0.8796], ["O", 0.1618, 0.0081, 0.8219], ["Si", 0.6194, 0.8172, 0.6447], ["O", 0.6013, 0.4666, 0.7915], ["O", 0.9619, 0.6246, 0.9696], ["O", 0.1051, 0.5508, 0.7675], ["O", 0.1484, 0.642, 0.9309], ["O", 0.5567, 0.9869, 0.87], ["Si", 0.0466, 0.0674, 0.7638], ["Si", 0.9598, 0.2605, 0.9092], ["O", 0.5777, 0.0955, 0.6859], ["O", 0.6727, 0.9516, 0.6685], ["N", 0.1907, 0.8166, 0.788], ["N", 0.4419, 0.1833, 0.6503], ["O", 0.6052, 0.524, 0.7404], ["Si", 0.2486, 0.6754, 0.8384], ["O", 0.2745, 0.6056, 0.8658], ["N", 0.1029, 0.7765, 0.6066], ["Si", 0.5876, 0.4751, 0.9078], ["Si", 0.5087, 0.6191, 0.9456], ["Al", 0.6635, 0.6473, 0.7107], ["O", 0.3916, 0.7445, 0.7619], ["O", 0.4616, 0.4636, 0.9647], ["O", 0.5125, 0.0565, 0.6081], ["O", 0.7391, 0.0918, 0.9658], ["O", 0.7106, 0.0346, 0.7234], ["Si", 0.8456, 0.7943, 0.668], ["Si", 0.2547, 0.1157, 0.7189], ["O", 0.4438, 0.3386, 0.9205], ["Si", 0.7873, 0.8082, 0.7942], ["O", 0.0103, 0.9972, 0.9632], ["Si", 0.4848, 0.9827, 0.8403], ["N", 0.1326, 0.4053, 0.909], ["O", 0.9772, 0.1567, 0.5969], ["N", 0.1579, 0.0208, 0.7476], ["O", 0.0803, 0.5747, 0.8319], ["Al", 0.9374, 0.4449, 0.7576], ["O", 0.6404, 0.9656, 0.9184], ["O", 0.6766, 0.8452, 0.8728], ["O", 0.1579, 0.1263, 0.6955], ["O", 0.6395, 0.7872, 0.7843], ["O", 0.9875, 0.7471, 0.9215], ["O", 0.5177, 0.5046, 0.695], ["O", 0.9582, 0.9081, 0.6062], ["Si", 0.7129, 0.2731, 0.8438], ["O", 0.2124, 0.2622, 0.9539], ["O", 0.6495, 0.8631, 0.6133], ["O", 0.1711, 0.655, 0.6505], ["O", 0.0013, 0.1195, 0.8373], ["N", 0.44, 0.8394, 0.7107], ["O", 0.0096, 0.4981, 0.6065], ["O", 0.7169, 0.453, 0.9157], ["Si", 0.3908, 0.3228, 0.862], ["O", 0.6426, 0.3362, 0.6079], ["Si", 0.6308, 0.0622, 0.9421], ["O", 0.3559, 0.28, 0.7284], ["O", 0.3323, 0.1679, 0.8758], ["O", 0.0425, 0.3576, 0.8596], ["Si", 0.163, 0.8606, 0.8212], ["O", 0.186, 0.3917, 0.6076], ["O", 0.8112, 0.2072, 0.8344], ["O", 0.1361, 0.0858, 0.9143], ["N", 0.2965, 0.8574, 0.8407], ["O", 0.6089, 0.7594, 0.7237], ["O", 0.8107, 0.7006, 0.7749], ["O", 0.9634, 0.1668, 0.9344], ["Al", 0.8635, 0.1038, 0.6672], ["Si", 0.3357, 0.0028, 0.9493], ["Si", 0.5145, 0.1943, 0.6189], ["O", 0.381, 0.9129, 0.6551], ["O", 0.4538, 0.7226, 0.6513], ["Si", 0.2147, 0.9094, 0.7592], ["O", 0.4398, 0.3216, 0.832], ["O", 0.1402, 0.1866, 0.7874], ["O", 0.6141, 0.6152, 0.9237], ["O", 0.3671, 0.5963, 0.932], ["Si", 0.0712, 0.7185, 0.9452], ["N", 0.3185, 0.6607, 0.8086], ["O", 0.5793, 0.7456, 0.9659], ["Si", 0.2827, 0.1495, 0.6358], ["O", 0.186, 0.7958, 0.7334], ["O", 0.5534, 0.1532, 0.8348], ["N", 0.8586, 0.1312, 0.8841], ["O", 0.3005, 0.713, 0.6096], ["O", 0.1281, 0.8992, 0.8805], ["O", 0.9287, 0.7432, 0.648], ["N", 0.9196, 0.9721, 0.6666], ["Si", 0.4429, 0.4458, 0.7238], ["Si", 0.196, 0.5259, 0.9363], ["Si", 0.8743, 0.1619, 0.7267], ["Si", 0.9286, 0.1978, 0.8523], ["Si", 0.4511, 0.7141, 0.7322], ["O", 0.7775, 0.79, 0.8274], ["O", 0.8277, 0.728, 0.6977], ["O", 0.707, 0.2804, 0.8771], ["Si", 0.4265, 0.0577, 0.6728], ["O", 0.3588, 0.1837, 0.6053], ["O", 0.9173, 0.2048, 0.6957], ["N", 0.6151, 0.5724, 0.8543], ["Si", 0.073, 0.1171, 0.9411], ["N", 0.3286, 0.0296, 0.7014], ["O", 0.4751, 0.992, 0.9596], ["O", 0.3684, 0.5396, 0.7322], ["Al", 0.4958, 0.787, 0.7965], ["Si", 0.1908, 0.4424, 0.8756], ["Si", 0.9423, 0.5829, 0.8413], ["O", 0.6202, 0.1886, 0.9277], ["Si", 0.0686, 0.255, 0.6239], ["Si", 0.6846, 0.9829, 0.8859], ["N", 0.9387, 0.9599, 0.7891]]}, "definitions": "The barrier for holes is the channel's valence edge less the insulator's, and that for electrons is the insulator's conduction edge less the channel's. By our own rule, the glass's valence edge passes over one filled level for every 20 anions, which in oxides usually puts it 0.2 to 0.7 eV under the highest, and with nitrogen can put it further. Its conduction edge passes over up to as many empty levels that are spread over fewer than ten atoms.", "notes_on_the_results": {"why_null": "Most of this design's stacks have no gap, so charge can cross their interfaces and pin the line-up. The mean barriers are left null, as are those of each stack with no gap."}, "run_times": ["r²SCAN and HSE06 on the channel's crystal (4 atoms): 11 s on 16 vCPUs (Intel Xeon).", "melt, quench and vibrations of the glass with PET-MAD, 6 runs (119 atoms): 1,418 to 2,712 s each on 4 vCPUs (AMD EPYC, Intel Xeon).", "r²SCAN relaxation of the glass in the DFT code, 6 runs (119 atoms): 96 to 355 s each on 16 vCPUs (AMD EPYC, Intel Xeon).", "levels of the glass in the DFT code, once with HSE06 and twice with dielectric-dependent PBE0, 6 runs (119 atoms): 161 to 348 s each on 16 vCPUs (AMD EPYC, Intel Xeon).", "melt and quench of the insulator on the channel with PET-MAD, 10 runs (312 atoms): 857 to 2,342 s each on 16 vCPUs (AMD EPYC, Intel Xeon).", "r²SCAN relaxation of the stack in the DFT code, 10 runs (402 atoms): 394 to 1,782 s each on 16 vCPUs (AMD EPYC, Intel Xeon)."]}